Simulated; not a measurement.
{"formula": "K4YPu3O12", "space_group": "P-1", "property": "Bader charges", "method": {"name": "r²SCAN+U (U = 1 eV on Pu), with Bader's analysis of the density", "program": "our DFT code", "known_error": "In our tests on over 100 crystals, our DFT code's and VASP's mean charges of an element differed by 0.01 e in the median, and by about 0.3 e at most, in perchlorates, where our DFT code's match a calculation with all the electrons."}, "notes": ["Sites are numbered by element in the order of the structure's list, and are given only where an element's atoms differ by 0.05 e or more.", "A Bader charge is not an oxidation state: in a salt it's usually smaller, and in an alloy it also counts how the atoms share the space.", "Our own script averages the atoms' charges, and gives any maximum of the density on a bond between two like atoms of a non-metal or metalloid to those atoms.", "The values leave out spin–orbit coupling.", "The remaining notes are on the crystal's structure and ground state.", "With spin–orbit coupling a gap in r²SCAN+U is usually too narrow, so it needn't be nearer the real one than the gap without.", "r²SCAN+U can choose the wrong magnetic order, or give one to a crystal that really has none.", "With a U, an order of the f orbitals can distort a crystal far more than it really does."], "caution": "The crystal's structure or ground state is in some doubt; see the notes after the results.", "values": {"mean_charges_e": {"K": 0.85, "Y": 2.26, "Pu": 2.66, "O": -1.14}, "charges_of_unlike_sites_e": {"Pu1": 2.69, "Pu2": 2.7, "Pu3": 2.59}, "mean_basin_volumes_Å3": {"K": 18.2, "Y": 12.6, "Pu": 14.0, "O": 15.1}}, "structure": {"cell": {"a": 7.363, "b": 7.376, "c": 7.378, "alpha": 109.52, "beta": 109.41, "gamma": 109.4}, "sites": [["K", "1a", 0, 0, 0], ["K", "1e", 0.5, 0.5, 0], ["K", "1f", 0.5, 0, 0.5], ["K", "1g", 0, 0.5, 0.5], ["Y", "1b", 0, 0, 0.5], ["Pu", "1c", 0, 0.5, 0], ["Pu", "1d", 0.5, 0, 0], ["Pu", "1h", 0.5, 0.5, 0.5], ["O", "2i", 0.0018, 0.2637, 0.7688], ["O", "2i", 0.2432, 0.5003, 0.2446], ["O", "2i", 0.2491, 0.7461, 0.9983], ["O", "2i", 0.2629, 0.995, 0.7593], ["O", "2i", 0.2684, 0.2685, 0.5022], ["O", "2i", 0.4949, 0.235, 0.2358]], "relaxed_in": "r²SCAN+U (U = 1 eV on Pu)", "starting_structure": "a calculated one from the Alexandria database"}, "ground_state": {"method": "r²SCAN+U", "program": "our DFT code", "energy_above_hull_meV_per_atom": 34, "magnetic_order": "antiferromagnetic"}, "notes_on_the_results": {"notes": ["The remaining notes are on the crystal's structure and ground state.", "The crystal's structure is within 0.1 Å of space group I4/mmm.", "The crystal's relaxation began in space group Im-3m with 20 atoms in the primitive cell, and didn't keep that symmetry.", "The ground state's moments on plutonium are the spins alone, without the orbital moments that spin–orbit coupling brings. The real moments on plutonium, and their order, may be quite different, or they may vanish.", "The ground state's band edges weren't searched for again with spin–orbit coupling, so its gap with that may be too wide."]}, "run_times": {"this_property": ["Our DFT code, r²SCAN+U single point with Bader charges (40 atoms, 75 k-points, spin-polarised): 4.3 min on 16 vCPUs (Intel Xeon)."]}}